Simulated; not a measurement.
{"property": "capture of carriers at a defect's level", "host": "bixbyite In₂O₃", "formula": "In2O3", "space_group": "Ia-3", "defect": "Mg on a site of In next to Zn on a site of In", "symbol": "Mg_In–Zn_In", "level": "(0/-1)", "method": "Every value is calculated by DFT, and not measured, in a plane-wave PAW program. The cell has 160 sites, on r²SCAN's lattice. Each charge's start came from a search of many sites, shapes and spins in r²SCAN and HSE06, on an earlier build. HSE06 relaxed those starts. To find two states that a downhill path joins, one charge's structure is then given the other charge and relaxed. There is no spin–orbit coupling, dispersion term, vibrational entropy or narrowing of the gap by vibrations.", "no_result_in_HSE06": "When the lowest Mg_In–Zn_In(0) was given an electron, a carrier stayed spread over the cell as it relaxed. When the lowest Mg_In–Zn_In(-1) was given a hole, it relaxed to a state 2.21 eV above the lowest Mg_In–Zn_In(0), which lies on site 2 of In's 2 kinds (6 O at a mean 2.19 Å in the crystal) and site 2 of In's 2 kinds (6 O at a mean 2.19 Å in the crystal). No two localised states with their level in the gap were obtained. So it has no curves, which doesn't show that the real defect lacks this level.", "run_times": ["HSE06 relaxation and search for lower electronic states in the DFT code, 4 runs (160 atoms): 24 to 104 s each on one H100."]}